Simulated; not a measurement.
{"formula": "PtZnBi", "space_group": "F-43m", "property": "optical response and colour of a metal", "method": {"name": "r²SCAN", "program": "dft", "known_error": "In our tests on 21 metals, its reflectance near 633 nm missed the measured one by 4 percentage points in the median, but by 19 to 28 in copper, TiN and AuAl₂, and in an earlier test by 38 in VN."}, "notes": ["The spectrum is that of independent particles, without local fields or spin–orbit coupling. The free electrons' damping isn't calculated, but taken as 0.1 eV. The transitions between bands are smeared by 0.1 eV, and their lifetimes, which would smooth peaks and dips, are left out.", "A reflectance is a flat surface's at normal incidence, and the colour is that of its mirror reflection in daylight. They and ε are means over polarisations. The film is free-standing and has that mean ε, and the sunlight is AM1.5G. The sphere is far smaller than the wavelength, and a value for a range is a mean over photon energy. The dip is the lowest clear local minimum from 390 to 750 nm, and its place is only rough.", "The lowest plasmon is taken as the first energy at which ε₁ rises through zero with an ε₂ under 2, or under 5 if that zero is sharp. The strongest peak of energy loss can lie far higher. Over 8 eV ε₁ often grazes zero, so the plasmon can be many eV wide, and another zero could have counted. Its energy hasn't been tested against measurement."], "structure": {"cell": {"a": 6.355}, "sites": [["Pt", "4a", 0, 0, 0], ["Zn", "4c", 0.25, 0.25, 0.25], ["Bi", "4d", 0.75, 0.75, 0.75]], "relaxed_in": "r²SCAN", "starting_structure": "a calculated one from the Alexandria database"}, "values": {"unscreened_plasma_energy_of_free_electrons_eV": 6.2, "lowest_plasmon_eV": 13.79, "interband_onset_eV": null, "reflectance_percent": {"450 nm": 55, "550 nm": 51, "633 nm": 50, "650 nm": 50}, "permittivity_at_633_nm": {"ε1": 2.4, "ε2": 18}, "dip_in_reflectance": {"wavelength_nm": 710, "reflectance_percent": 49}, "interband_ε2": {"0.5 eV": 64, "0.75 eV": 25, "1 eV": 13, "1.25 eV": 10, "1.5 eV": 13, "2 eV": 18, "3 eV": 19, "5 eV": 6.1}, "colour_CIELAB": {"L*": 77, "a*": 0, "b*": -3, "C*": 3}, "sunlight_absorbed_by_an_opaque_piece_percent": 39, "daylight_through_a_10_nm_film_percent": 23, "absorption_of_a_small_sphere_in_water_um2_per_um3": {"400 to 700 nm": 13, "700 to 1350 nm": 7.7}, "mean_interband_ε2_from_800_to_2500_nm": 21}, "ground_state": {"method": "r²SCAN", "program": "dft", "energy_above_hull_meV_per_atom": 133, "magnetic_order": "none"}, "notes_on_the_results": {"notes": ["The mean ε₁ first rises through zero at 1.63 eV, but with an ε₂ of 15 that is too damped to count as a plasmon. The lowest zero that is sharp, or has little loss, is the plasmon at 13.79 eV.", "Up to 8 eV, the mean ε₂ of the transitions between bands has local peaks of 67 at 0.5 eV, 20 at 2.8 eV and 8.5 at 6.2 eV. It is already over 1 at 0.3 eV, the lowest energy that is looked at, so no onset is given. A clear window, in which it stays under 1 just above the plasmon, is looked for only where the plasmon lies under 5 eV.", "Between 0.5 and 5 eV, a small sphere of it in water absorbs with its most prominent peak at 4.19 eV, where its cross-section for each volume is 80 μm² per μm³ and ε is −2.7 + 5.5i. The sphere's plasmon needs ε₁ near −3.5 and a small ε₂."]}, "run_times": {"this_property": ["r²SCAN single point with independent-particle optics (3 atoms, 1,024 k-points, 47 bands, k·p interpolation between the k-points): 21 s on 4 vCPUs (AMD EPYC)."]}}